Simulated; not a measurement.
{"formula": "TiSn2Se6", "space_group": "C2/m", "property": "electric field gradients and quadrupole couplings", "method": {"name": "r²SCAN+rVV10", "program": "dft", "known_error": "In our tests on 74 crystals, 83 quadrupole couplings of various elements lay typically 10% from the measured ones, and within 25% four times in five, though small ones can be far off."}, "notes": ["The gradients are for atoms at rest. Vzz is the tensor's principal value of largest size. A coupling is the size of eQVzz/h, for the isotope's tabulated quadrupole moment Q (Stone, IAEA, INDC(NDS)-0833, 2021). A site's number counts its element's sites in the structure's order.", "Spin–orbit coupling is left out, which can move the gradients at and beside Sn. In our tests it moved some heavy elements' by next to nothing, and Bi's in Bi₂Se₃ by over half."], "caution": "The crystal's structure or ground state is in some doubt; see the notes after the results.", "structure": {"cell": {"a": 16.615, "b": 3.737, "c": 7.603, "beta": 103.9}, "sites": [["Ti", "2a", 0, 0, 0], ["Sn", "4i", 0.3343, 0, 0.6704], ["Se", "4i", 0.1618, 0, 0.0748], ["Se", "4i", 0.1647, 0, 0.5826], ["Se", "4i", 0.4969, 0, 0.2339]], "relaxed_in": "r²SCAN+rVV10", "starting_structure": "a calculated one from the Alexandria database"}, "values": {"sites": {"Ti": {"Vzz_1e21_V_per_m2": -1.2, "asymmetry": 0.45, "Vzz_axis": "at 48° to its shortest bond (to Se)", "isotope": "49Ti", "quadrupole_coupling_size_MHz": 7.15, "highest_NQR_line_MHz": 1.5}, "Sn": {"Vzz_1e21_V_per_m2": 3.7, "asymmetry": 0.19}, "Se1": {"Vzz_1e21_V_per_m2": -15.3, "asymmetry": 0.36}, "Se2": {"Vzz_1e21_V_per_m2": -8.4, "asymmetry": 0.0}, "Se3": {"Vzz_1e21_V_per_m2": 11.7, "asymmetry": 0.47}}}, "ground_state": {"method": "r²SCAN+rVV10", "program": "dft", "energy_above_hull_meV_per_atom": 53, "magnetic_order": "none"}, "notes_on_the_results": {"notes": ["The remaining notes are on the crystal's structure and ground state.", "In r²SCAN+rVV10, a gap as narrow as this crystal's is often half the real one, or less."]}, "run_times": {"this_property": ["r²SCAN+rVV10 single point with electric field gradients (9 atoms, 200 k-points): 8 s on 16 vCPUs (AMD EPYC)."]}}